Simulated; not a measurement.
{"formula": "LaAgIn", "space_group": "P-62m", "property": "orbital make-up of the electronic states", "method": {"name": "r²SCAN, with Löwdin's projections of the states", "program": "our DFT code", "known_error": "In our tests on 61 crystals, our DFT code and VASP agreed within 0.05 eV on a centre and 1 point on a share nine times in ten, but another choice of orbitals often changes a share by 10 to 60% of itself, and typically moves a centre by 0.1 eV, or by 0.3 for an early metal's d and 0.7 for a metal's p."}, "notes": ["Our DFT code projects the states on free atoms' orbitals, made orthogonal by Löwdin's method, and our own script averages over energy, so counts and shares are approximate.", "A shell's centre is the mean energy of the middle 80% of its filled states, over all its element's atoms, and its marks are the means around their 10% and 90% points. Its count includes its share of the bonds, so a formally empty shell has one too.", "Energies are from the Fermi level, and states are counted down to −12 eV, or −17 for La 5d, In 5s and In 5p. A shell may have gaps between its marks, so its centre is a mean and needn't be a level. Weight in a distant band can pull a mark far out, and the centre too.", "Densities of states are of both spins, and are converged to about 5%, except beside narrow peaks and in dips. Those at the Fermi level are averaged over about 0.1 eV, so beside a steep edge they take in its tail.", "The rest of the states lies in shells that aren't named, such as most elements' outer s, or in no orbital, as between the atoms. Most metals' empty p shells aren't projected on, so their neighbours' counts and shares take in part of that weight.", "The d shell of La is wide enough to take in part of the neighbours' states, so its weight in the filled states and at the Fermi level can be too high.", "The f shell of La is empty in the free atom, so its count is mixed in from other states, and its weight in the filled states and at the Fermi level depends much on the projection.", "These states are calculated without spin–orbit coupling, which would split In 5p."], "values": {"filled_shells": {"La 5d": {"electrons_per_atom": 2.2, "centre_eV": -1.97, "lower_mark_eV": -5.6, "upper_mark_eV": -0.3}, "La 4f": {"electrons_per_atom": 0.1, "centre_eV": -1.46, "lower_mark_eV": -5.3, "upper_mark_eV": -0.2}, "Ag 4d": {"electrons_per_atom": 9.7, "centre_eV": -5.32, "lower_mark_eV": -5.8, "upper_mark_eV": -4.8}, "In 5s": {"electrons_per_atom": 1.2, "centre_eV": -5.54, "lower_mark_eV": -7.5, "upper_mark_eV": -2.3}, "In 5p": {"electrons_per_atom": 2.3, "centre_eV": -2.02, "lower_mark_eV": -5.4, "upper_mark_eV": -0.4}}, "states_at_the_fermi_level_per_eV_per_atom": 0.57, "mean_states_per_eV_per_atom_in_ranges_from_the_fermi_level": {"−1.5 to 0 eV": 0.64, "−0.3 to 0 eV": 0.59, "0 to 0.3 eV": 0.57, "0 to 1.5 eV": 0.71}, "shares_at_the_fermi_level_percent": {"La 5d": 51, "In 5p": 26, "La 4f": 4, "Ag 4d": 3, "In 5s": 1, "the rest": 14}, "states_at_the_fermi_level_per_eV_per_atom_of_its_element": {"La 5d": 0.86, "La 4f": 0.074, "Ag 4d": 0.045, "In 5s": 0.024, "In 5p": 0.45}}, "structure": {"cell": {"a": 7.834, "c": 4.386}, "sites": [["La", "3f", 0.4161, 0, 0], ["Ag", "1a", 0, 0, 0], ["Ag", "2d", "1/3", "2/3", 0.5], ["In", "3g", 0.7556, 0, 0.5]], "relaxed_in": "r²SCAN", "starting_structure": "a calculated one from the Open Quantum Materials Database"}, "ground_state": {"method": "r²SCAN", "program": "our DFT code", "energy_above_hull_meV_per_atom": 26, "magnetic_order": "none"}, "notes_on_the_results": {"notes": ["Within 1.5 eV of the Fermi level the density of states, per eV and atom and averaged over about 0.1 eV, is highest (1.53) at the upper end of that range. Within 1.5 eV of the Fermi level it is lowest (0.45) at the lower end of that range.", "The remaining notes are on the crystal's structure and ground state.", "The crystal lies 26 meV per atom above another structure of this formula, one from Alexandria in space group Imm2."]}, "run_times": {"this_property": ["Our DFT code, r²SCAN single point with density of states (9 atoms, 288 k-points, 1,500-point k-mesh for the density of states): 30 s on 16 vCPUs (AMD EPYC)."]}}